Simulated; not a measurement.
{"formula": "La2Al", "space_group": "Pnma", "property": "optical response and colour of a metal", "method": {"name": "r²SCAN", "program": "dft", "known_error": "In our tests on 21 metals, its reflectance near 633 nm missed the measured one by 4 percentage points in the median, but by 19 to 28 in copper, TiN and AuAl₂, and in an earlier test by 38 in VN."}, "notes": ["The spectrum is that of independent particles, without local fields or spin–orbit coupling. The free electrons' damping isn't calculated, but taken as 0.1 eV. The transitions between bands are smeared by 0.1 eV, and their lifetimes, which would smooth peaks and dips, are left out.", "A reflectance is a flat surface's at normal incidence, and the colour is that of its mirror reflection in daylight. They and ε are means over polarisations. The film is free-standing and has that mean ε, and the sunlight is AM1.5G. The sphere is far smaller than the wavelength, and a value for a range is a mean over photon energy.", "r²SCAN misplaces the f levels of La, so the transitions from or to them are unreliable.", "The lowest plasmon is taken as the first energy at which ε₁ rises through zero with an ε₂ under 2, or under 5 if that zero is sharp. The strongest peak of energy loss can lie far higher. Over 8 eV ε₁ often grazes zero, so the plasmon can be many eV wide, and another zero could have counted. Its energy hasn't been tested against measurement."], "values": {"unscreened_plasma_energy_of_free_electrons_eV": 2.13, "least_unscreened_plasma_energy_over_polarisations_eV": 1.79, "polarisation_of_plasmon_and_onset": "along b", "lowest_plasmon_eV": 11.44, "interband_onset_eV": null, "reflectance_percent": {"450 nm": 63, "550 nm": 63, "633 nm": 62, "650 nm": 62}, "permittivity_at_633_nm": {"ε1": -5.5, "ε2": 27}, "interband_ε2": {"0.5 eV": 59, "0.75 eV": 47, "1 eV": 50, "1.25 eV": 38, "1.5 eV": 34, "2 eV": 26, "3 eV": 11, "5 eV": 5.1}, "plasmonic_quality_−ε1/ε2_at_633_nm": 0.2, "colour_CIELAB": {"L*": 83, "a*": 0, "b*": -1, "C*": 1}, "sunlight_absorbed_by_an_opaque_piece_percent": 37, "daylight_through_a_10_nm_film_percent": 18, "width_of_hyperbolic_range_eV": 0.0, "absorption_of_a_small_sphere_in_water_um2_per_um3": {"400 to 700 nm": 14, "700 to 1350 nm": 4.0}, "mean_interband_ε2_from_800_to_2500_nm": 45}, "structure": {"cell": {"a": 6.887, "b": 5.393, "c": 9.941}, "sites": [["La", "4c", 0.0037, 0.25, 0.1952], ["La", "4c", 0.2118, 0.25, 0.581], ["Al", "4c", 0.2242, 0.25, 0.9019]], "relaxed_in": "r²SCAN", "starting_structure": "a calculated one from the Alexandria database"}, "ground_state": {"method": "r²SCAN", "program": "dft", "energy_above_hull_meV_per_atom": 16, "magnetic_order": "none"}, "notes_on_the_results": {"notes": ["The free electrons' plasma energy is 2.13 eV (1.8 along a, 2.4 along b and 2.2 along c). The plasmon is given for light polarised along b, where the crystal conducts best. That polarisation's ε₁ first rises through zero at 0.37 eV, but with an ε₂ of 70 that is too damped to count as a plasmon. The lowest zero that is sharp, or has little loss, is the plasmon at 11.44 eV.", "For light polarised along b, the ε₂ of the transitions between bands is already over 1 at 0.3 eV, the lowest energy that is looked at, so no onset is given. A clear window, in which it stays under 1 just above the plasmon, is looked for only where the plasmon lies under 5 eV.", "At 633 nm, depending on the polarisation, it reflects 62% along a, 61% along b and 65% along c, a contrast of 4 points.", "The absorption of a small sphere of it in water has no strong, clear peak between 0.5 and 5 eV, but rises to 102 μm² per μm³ by 5 eV. The sphere's plasmon needs ε₁ near −3.5 and a small ε₂.", "From 1.09 eV to 1.46 eV, ε₁ is negative for one polarisation and positive for another, and that is the widest of several such stretches. But to count as hyperbolic it has to be larger in size than ε₂ in both, and no such range is 0.05 eV wide. Within that stretch it comes nearest at 1.28 eV, where ε is −1.6 + 38i along a, 1.5 + 35i along b and 3.8 + 40i along c.", "The remaining notes are on the crystal's structure and ground state.", "An estimate puts this formula's other structure higher. It rests on a stored DFT result in the DFT code's r²SCAN+rVV10, shifted by a fit to the scale of the DFT code's r²SCAN. Only the shift depends on a structure that a learned potential relaxed."]}, "run_times": {"this_property": ["r²SCAN single point with independent-particle optics (12 atoms, 180 k-points, 90-point k-mesh for the optics, 248 bands, k·p interpolation between the k-points): 2.6 min on 4 vCPUs (AMD EPYC)."]}}